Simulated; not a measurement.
{"fragment": "CH3C", "formula": "C2H3", "face": "θ-CuAl₂(101)", "about": "Part of a network of reactions for the thermal atomic layer deposition of CuAl2 on itself. The slab was cut from the crystal at rev-vdW-DF2's lattice (a = 6.044, c = 4.870 Å), and is 6.3 Å thick, with its lowest 42% of atoms held and Al and Cu outermost. In rev-vdW-DF2 its surface energy is 20% above that of the lowest face that was tried, (001), at chemical potentials midway between those of the film's equilibria with its two neighbouring solids. In rev-vdW-DF2's tests of this slab with Cl, CO and an adatom, a finer k-mesh than the energies' moved an energy of adsorption by up to 0.03 eV (2.5%), a wider cell (where the site was the same) by 0.01 eV (1.1%), and more held layers by 0.11 eV (10.4%), where the percentages are of those energies' mean size. By rev-vdW-DF2's static energies this ending would take up more Al even at the film's Al-poor limit, so a lone fragment here binds to a face that would probably be partly covered. The film is taken to be this form of the crystal, though it may grow in another, or be amorphous.", "method": "Plane-wave PAW DFT. rev-vdW-DF2 made the structures and vibrations, from starts that learned potentials proposed, and r²SCAN+rVV10, optB88-vdW and RPBE are single points on those structures. optB88-vdW is close kin to rev-vdW-DF2, so their agreement shows little, and RPBE has no dispersion, so it binds large fragments too weakly. A star marks what is adsorbed. Each fragment is alone in its cell on a clean face, where a film that grows is crowded and rough. Energies are electronic, with no zero-point energy unless they say so. The slab is Al48Cu24, with its lowest 30 atoms held, in a cell of 1.41 nm² by 22.5 Å, with a dipole correction. Its k-mesh is 2×2 shifted for structures and 3×3 shifted for energies, which are extrapolated from a Gaussian smearing of 0.2 eV. Each energy had a search for lower electronic states. rev-vdW-DF2's also tested for a magnet, and the other methods have spin only where it found one. Free molecules and solids were relaxed in rev-vdW-DF2 too, in cells and meshes of their own, and each method has one cutoff for them and the slab. Atoms count as bonded within 1.22 times the sum of their covalent radii plus 0.1 Å, and hollows of different stacking aren't told apart. Wavenumbers are with the slab held still, so by the reduced mass the stretch of a bond to one of its atoms is too low, by up to about half where that atom is much the lighter.", "search": "The learned potential PET-MAD relaxed 40 starts, which were made by docking it at random sites. It then tried 16 changes to the lowest. Another learned potential relaxed 96 more starts. DFT relaxed 5 of the proposed structures.", "known_errors": ["Against 9 binding energies of H, O and small molecules on Ru, Rh and Ir, derived from measurements, the mean absolute error was 0.33 eV (29% of the mean size) in rev-vdW-DF2, 0.49 (43%) in r²SCAN+rVV10, 0.33 (29%) in optB88-vdW and 0.29 (25%) in RPBE. In rev-vdW-DF2, all of them were too strong. RPBE's error is mostly that of NH₃ and two alkanes, which it binds too weakly or not at all. In rev-vdW-DF2, 7 differences between them of over 0.2 eV (0.61 on average) were 25% off, and 100% had the right sign. So rev-vdW-DF2 missed our pass mark (0.2 eV and 25%, with differences under 50% off and 85% right in sign). Trends between faces are barely tested. No measured case had a halogen, a precursor or a large ligand, or was on Mo or a compound.", "A random 75 early fragments were searched again, about three times as hard and from another seed. In rev-vdW-DF2 that found a state over 0.1 eV lower (3% of a mean formation energy) in 6 of them, by at most 0.8 eV. The larger ones among them had had about 50 to 65 starts on PET-MAD, where later ones have 112."], "formation_energy_eV": {"reaction": "2 CH4(g) → CH3C* + 2.5 H2(g)", "rev-vdW-DF2": 2.43, "r²SCAN+rVV10": 2.6, "optB88-vdW": 2.38, "RPBE": 3.0, "range": "0.62 eV, 24% of their mean size (0.22 eV without RPBE)", "signs": "agree"}, "in_rev-vdW-DF2": {"bonded": "C to 2 Al and 1 Cu", "bonds_to_the_slab_Å": {"C1–Cu(s)": [1.96], "C1–Al(s)": [1.96, 1.99]}, "own_bonds_Å": {"C1–C2": 1.51, "C2–H3": 1.1, "C2–H4": 1.1, "C2–H5": 1.1}, "bader_charge_e": -1.53, "bader_charges_e": {"C1": -1.58, "C2": 0.05, "H3": 0.0, "H4": -0.0, "H5": -0.0}, "work_function_eV": {"clean": 4.6, "with_it": 4.48}, "d_band_centre_of_the_bonded_atoms_when_clean_eV": -3.3, "largest_move_of_a_slab_atom_Å": 0.24, "wavenumbers_cm-1": "134 143 163 360 411 433 977 986 1050 1345 1417 1421 2897 2949 2962", "poses_and_their_eV_above_it_on_the_structures_mesh": [["C to 3 Al and 1 Cu", -0.01], ["C to 2 Al and 1 Cu", 0.0], ["C to 2 Al and 1 Cu", 0.08], ["C to 3 Al and 1 Cu", 0.16]], "structure_Å": "C1 0.00 0.00 0.87; C2 -0.37 0.07 2.33; H3 0.30 0.74 2.90; H4 -1.40 0.44 2.48; H5 -0.31 -0.92 2.81; Al(s) -1.03 -1.00 -0.52; Cu(s) 0.04 1.59 -0.28; Al(s) 1.69 -0.51 0.02"}, "run_times": ["a search for a fragment's poses with the learned potential PET-MAD (77 atoms): 172 s on 16 vCPUs (AMD EPYC).", "relaxations with a learned potential, and not DFT (77 atoms): 14 s on one shared H100.", "rev-vdW-DF2 relaxation of a slab, 6 runs (72 to 77 atoms): 50 to 225 s each on 16 vCPUs (AMD EPYC, Intel Xeon).", "rev-vdW-DF2 single point on a slab, with a search for lower electronic states, 4 runs (72 to 77 atoms): 18 to 481 s each on 16 vCPUs (AMD EPYC, Intel Xeon).", "r²SCAN+rVV10 single point on a slab, with a search for lower electronic states, 2 runs (72 to 77 atoms): 152 to 222 s each on 16 vCPUs (AMD EPYC, Intel Xeon).", "optB88-vdW single point on a slab, with a search for lower electronic states, 2 runs (72 to 77 atoms): 28 to 110 s each on 16 vCPUs (AMD EPYC, Intel Xeon).", "RPBE single point on a slab, with a search for lower electronic states, 2 runs (72 to 77 atoms): 21 to 107 s each on 16 vCPUs (AMD EPYC, Intel Xeon).", "rev-vdW-DF2 force constants of an adsorbate by finite differences in the DFT code (77 atoms): 1,168 s on 16 vCPUs (Intel Xeon)."]}